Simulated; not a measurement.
{"formula": "Ag2CrZr2S6", "space_group": "P2/c", "property": "Bader charges", "method": {"name": "r²SCAN, with Bader's analysis of the density", "program": "our DFT code", "known_error": "In our tests on over 100 crystals, our DFT code's and VASP's mean charges of an element differed by 0.01 e in the median, and by about 0.3 e at most, in perchlorates, where our DFT code's match a calculation with all the electrons."}, "notes": ["Sites are numbered by element in the order of the structure's list, and are given only where an element's atoms differ by 0.05 e or more.", "A Bader charge is not an oxidation state: in a salt it's usually smaller, and in an alloy it also counts how the atoms share the space.", "Our own script averages the atoms' charges, and gives any maximum of the density on a bond between two like atoms of a non-metal or metalloid to those atoms.", "Electrons between the atoms, as in an electride, count as an atom's unless the density has a maximum there.", "The remaining notes are on the crystal's structure and ground state.", "Without a U, r²SCAN can turn an insulating sulfide or selenide with moments into a metal, as r²SCAN did GaV₄S₈ in our tests, though most such metals had no gap in HSE06 either.", "r²SCAN can give a metal moments that are too large, or that the real one lacks, and can choose the wrong order."], "caution": "The crystal's structure or ground state is in some doubt; see the notes after the results.", "values": {"mean_charges_e": {"Ag": 0.53, "Cr": 1.37, "Zr": 2.08, "S": -1.1}, "charges_of_unlike_sites_e": {"Zr1": 2.03, "Zr2": 2.13, "S1": -1.12, "S2": -1.1, "S3": -1.07}, "mean_basin_volumes_Å3": {"Ag": 18.7, "Cr": 9.9, "Zr": 12.6, "S": 24.8}}, "structure": {"cell": {"a": 6.539, "b": 10.842, "c": 6.267, "beta": 90.41}, "sites": [["Ag", "2e", 0, 0.101, 0.25], ["Ag", "2e", 0, 0.73, 0.25], ["Cr", "2f", 0.5, 0.7511, 0.25], ["Zr", "2f", 0.5, 0.0826, 0.25], ["Zr", "2f", 0.5, 0.4167, 0.25], ["S", "4g", 0.2732, 0.0899, 0.9073], ["S", "4g", 0.2776, 0.2506, 0.4292], ["S", "4g", 0.284, 0.4096, 0.9093]], "relaxed_in": "r²SCAN", "starting_structure": "a calculated one from the Alexandria database"}, "ground_state": {"method": "r²SCAN", "program": "our DFT code", "energy_above_hull_meV_per_atom": 89, "magnetic_order": "antiferromagnetic", "kind_of_order_is_decided_in_this_method": false}, "notes_on_the_results": {"notes": ["The remaining notes are on the crystal's structure and ground state.", "The crystal's relaxation began in space group C2/m with 11 atoms in the primitive cell, and didn't keep that symmetry.", "The magnetic order is undecided, since the lowest states are too close to rank with confidence.", "Against the structure on which the magnetic orders were first compared, the lowest one's relaxation shifts atoms by up to 4.21 Å.", "The ground state's Fermi level lies about 0.4 eV above a gap of about 1.0 eV, with 4 electrons between them for every 44 atoms."]}, "run_times": {"this_property": ["Our DFT code, r²SCAN single point with Bader charges (44 atoms, 120 k-points, spin-polarised): 2.8 min on 16 vCPUs (AMD EPYC)."]}}